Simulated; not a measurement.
{"formula": "Cs3Cu2MnBr8", "space_group": "P-3m1", "property": "electric field gradients and quadrupole couplings", "method": {"name": "r²SCAN+U+rVV10 (U = 1.7 eV on Mn)", "program": "dft", "known_error": "In our tests on 74 crystals, none a known magnet or with a U, 83 quadrupole couplings lay typically 10% from the measured ones, but small ones can be far off, and in four salts with nearly degenerate d orbitals Fe's Mössbauer splittings were mostly 1.6 to 3 times too large."}, "notes": ["The gradients are for atoms at rest. Vzz is the tensor's principal value of largest size. A coupling is the size of eQVzz/h, for the isotope's tabulated quadrupole moment Q (Stone, IAEA, INDC(NDS)-0833, 2021). A site's number counts its element's sites in the structure's order.", "The gradients are those of the magnetic state, whose order, uneven filling of the orbitals or slight distortion can give a site a gradient or an asymmetry that the structure's symmetry forbids. Where it makes a site's atoms differ, the largest is given. An NQR line leaves out the hyperfine field of that order, which would split it.", "The remaining notes are on the crystal's structure and ground state.", "r²SCAN binds monovalent Cu in halides too weakly against divalent Cu and the metal, by 0.3 to 0.5 eV for each Cu atom in our tests against measurement. So it makes the real CuCl, CuBr and CuI unstable, and halides with less Cu too stable.", "r²SCAN+U+rVV10 can choose the wrong magnetic order, or give one to a crystal that really has none."], "caution": "The crystal's structure or ground state is in some doubt; see the notes after the results.", "structure": {"cell": {"a": 7.435, "c": 9.774}, "sites": [["Cs", "1a", 0, 0, 0], ["Cs", "2d", "1/3", "2/3", 0.3643], ["Cu", "2d", "1/3", "2/3", 0.7797], ["Mn", "1b", 0, 0, 0.5], ["Br", "2d", "1/3", "2/3", 1.0145], ["Br", "6i", 0.1628, 0.8372, 0.6677]], "relaxed_in": "r²SCAN+U+rVV10 (U = 1.7 eV on Mn)", "starting_structure": "a calculated one from the Alexandria database"}, "values": {"sites": {"Cs1": {"Vzz_1e21_V_per_m2": -2.26, "asymmetry": 0.0, "isotope": "133Cs", "quadrupole_coupling_size_MHz": 0.187, "highest_NQR_line_MHz": 0.04}, "Cs2": {"Vzz_1e21_V_per_m2": -1.59, "asymmetry": 0.0, "isotope": "133Cs", "quadrupole_coupling_size_MHz": 0.132, "highest_NQR_line_MHz": 0.028}, "Cu": {"Vzz_1e21_V_per_m2": -5.36, "asymmetry": 0.0, "Vzz_axis": "along c (towards a neighbouring Br)", "isotope": "63Cu", "quadrupole_coupling_size_MHz": 28.5, "highest_NQR_line_MHz": 14.3}, "Mn": {"Vzz_1e21_V_per_m2": -0.53, "asymmetry": 0.0, "isotope": "55Mn", "quadrupole_coupling_size_MHz": 4.2, "highest_NQR_line_MHz": 1.26}, "Br1": {"Vzz_1e21_V_per_m2": 17.6, "asymmetry": 0.0, "isotope": "79Br", "quadrupole_coupling_size_MHz": 131, "highest_NQR_line_MHz": 65.7}, "Br2": {"Vzz_1e21_V_per_m2": 27.8, "asymmetry": 0.01, "isotope": "79Br", "quadrupole_coupling_size_MHz": 208, "highest_NQR_line_MHz": 104}}}, "ground_state": {"method": "r²SCAN+U+rVV10", "program": "dft", "energy_above_hull_meV_per_atom": 49, "magnetic_order": "ferrimagnetic", "kind_of_order_is_decided_in_this_method": false}, "notes_on_the_results": {"notes": ["By Löwdin's projections, Cu's d orbitals hold 9.68 electrons, and dxy + dx²−y² − (dxz + dyz)/2 − dz² is 0.00, with z along the axis of Vzz. These counts move charge from anions to cations, so they compare only between sites with like neighbours, and to about 0.03 electron. A positive imbalance makes Vzz more positive, but uneven p orbitals, which aren't counted, often outweigh it.", "At Cs1, Cs2, Mn, Br1 and Br2, a coarser mesh of k-points may change the gradient by up to a quarter, or by 0.04 × 10²¹ V/m² where it is small.", "The remaining notes are on the crystal's structure and ground state.", "The magnetic order is undecided, since the lowest states are too close to rank with confidence.", "The Mn ions lie on a symmetry axis and, by a rough count from the net moment, may have their d level partly filled. Uniform strains that split it led to no clearly lower state, but no run started from a Jahn–Teller distortion that alternates from ion to ion. So r²SCAN+U+rVV10 could have missed a gap that needs such a distortion, or an order of the orbitals or charges.", "The electrons with a U may settle in several states, and this is the lowest that a search found in this cell.", "The ground state's Fermi level lies about 0.1 eV below a gap of about 2.5 eV, with 1 hole between them for every 14 atoms.", "The crystal comes out as a metal with its U, which suits insulators: a U favours moments, and an order of charges or orbitals that would open a gap can be missed."]}, "run_times": {"this_property": ["r²SCAN+U+rVV10 single point with electric field gradients, 2 runs (14 atoms, spin-polarised): 58 s (240 k-points) and 87 s (525 k-points) on 16 vCPUs (Intel Xeon).", "r²SCAN+U+rVV10 single point (14 atoms, 288 k-points, spin-polarised): 76 s on 16 vCPUs (Intel Xeon).", "Together these used 59 vCPU-minutes."]}}